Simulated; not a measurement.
{"formula": "Lu4Zr3O12", "space_group": "P1", "property": "point defect", "of": {"defect": "Zr vacancy", "site": ["Zr", "1a", 0.2505, 0.0791, 0.5487]}, "method": {"name": "r²SCAN supercell at one k-point, searched from several starting structures in PBEsol, corrected for its size, and set against HSE06's band edges", "program": "VASP 6.6.1, with our DFT code for the band edges and the permittivity, and pydefect 0.10.1 for the correction"}, "notes": ["At a charge of −2 or above, the vacancy's holes can bond the anions around it in many ways. So further starting structures brought those anions together, or moved one towards the empty site. The most promising new structures, if any, were also relaxed in r²SCAN, and count where it finds them clearly lower. A still lower one isn't ruled out.", "Each charge's spin was chosen at a k-point that splits degenerate levels, and in PBEsol unless another came close there, so a higher one may be the true one. Only the nearest neighbours are listed, so longer bonds may be left out.", "The remaining notes are on the crystal's structure and ground state.", "The gap in r²SCAN is typically 20 to 30% too narrow, by our tests."], "caution": "Some of these results are doubtful; see the notes after them.", "structure": {"cell": {"a": 6.299, "b": 6.316, "c": 6.323, "alpha": 99.11, "beta": 99.59, "gamma": 99.35}, "sites": [["Lu", "1a", 0, 0, 0], ["Lu", "1a", 0.0888, 0.5499, 0.2497], ["Lu", "1a", 0.5334, 0.2961, 0.1751], ["Lu", "1a", 0.7014, 0.8251, 0.469], ["Zr", "1a", 0.2505, 0.0791, 0.5487], ["Zr", "1a", 0.3924, 0.6916, 0.8607], ["Zr", "1a", 0.7807, 0.3843, 0.7216], ["O", "1a", 0.0733, 0.5954, 0.9026], ["O", "1a", 0.2138, 0.256, 0.2942], ["O", "1a", 0.3155, 0.7618, 0.544], ["O", "1a", 0.3358, 0.0069, 0.9359], ["O", "1a", 0.4482, 0.3698, 0.7642], ["O", "1a", 0.4697, 0.6304, 0.1752], ["O", "1a", 0.5707, 0.1211, 0.4586], ["O", "1a", 0.7136, 0.7542, 0.8036], ["O", "1a", 0.817, 0.5025, 0.442], ["O", "1a", 0.8163, 0.2733, 0.0268], ["O", "1a", 0.9744, 0.125, 0.6782], ["O", "1a", 0.9806, 0.8699, 0.2945]], "relaxed_in": "r²SCAN", "starting_structure": "a guess, made by putting other elements into another crystal's structure, and relaxing or resizing it with learned potentials"}, "values": {"stable_charges": null, "transition_levels": null, "formation_energy_with_fermi_level_at_valence_band_top_eV": null, "formation_energy_with_fermi_level_in_mid_gap_eV": null}, "ground_state": {"method": "r²SCAN", "program": "our DFT code", "energy_above_hull_meV_per_atom": 0, "magnetic_order": "none"}, "notes_on_the_results": {"notes": ["Charges from +4 to −4 were calculated, in a supercell of 76 atoms whose images lie 9.6 Å apart. There, at one mean-value k-point, away from Γ, VASP relaxed 98 defect structures with PBEsol, and then, with r²SCAN, the best at each charge that the defect held. A relaxation stops, often at its first step in the second functional, once it is predicted to gain under 4 meV more in the first or 8 meV in the second, and that gain is counted. One that runs out of steps may have up to 50 meV left. The size correction (after Kumagai and Oba) uses a static permittivity of 19 to 23 by axis. Of three sites it is on the one that is lowest at a charge of −4, by 0.06 and 0.79 eV in PBEsol. Its other charges were started only there, and on another site its levels may differ.", "The band edges are HSE06's, by our DFT code, 6.0 eV apart. Aligned by the mean electrostatic potential, HSE06's valence-band top lies 0.89 eV below r²SCAN's, and its conduction-band bottom 0.39 eV above r²SCAN's, whose gap is 4.67 eV with the supercell's settings. Unless it is said below, a deep level stays put while those edges move, so its depth changes by that edge's shift.", "The defect's levels aren't settled, since r²SCAN puts Lu's 4f levels so high that they make much of the valence-band top, and would take a hole that belongs elsewhere.", "What follows is what came out all the same, and none of it is settled. As the Fermi level rises through the gap, the defect's charge goes from +4 to +3, then +2, then +1, then 0, then −1, then −3, then −4. (+4/+3) lies 0.49 eV above the valence-band top and 5.47 eV below the conduction-band bottom. (+3/+2) lies 0.63 eV above the valence-band top and 5.32 eV below the conduction-band bottom. (+2/+1) lies 0.64 eV above the valence-band top and 5.31 eV below the conduction-band bottom. (+1/0) lies 1.45 eV above the valence-band top and 4.51 eV below the conduction-band bottom. (0/−1) lies 1.79 eV above the valence-band top and 4.16 eV below the conduction-band bottom. (−1/−3) lies 1.85 eV above the valence-band top and 4.11 eV below the conduction-band bottom. It takes more than one electron at once (negative U), and there the charge −2 lies 0.14 eV higher. (−3/−4) lies 1.87 eV above the valence-band top and 4.09 eV below the conduction-band bottom: its hole traps itself on a single O (one with 3 Lu neighbours). That comes from the closed shell's own orbital, counted from the band edge, which avoids the self-interaction that spreads such a carrier. This level moves with that edge, so HSE06's shift is no part of its depth.", "At a charge of −4, its 6 nearest O (at first 2.08 to 2.21 Å away) move by 0.2 to 0.4 Å outwards. At a charge of −1, with one unpaired electron and 90% of the atoms' spin on two O, one O atom nearby moves 1.5 Å, and then has 1 O at 1.34 Å. At a charge of 0, one O atom nearby moves 1.9 Å, into the empty site, and then has 2 O at 1.45 to 1.51 Å. At a charge of +1, with one unpaired electron and 83% of the atoms' spin on three O, one O atom nearby moves 2.0 Å, into the empty site, and then has 2 O at 1.35 to 1.41 Å. At a charge of +2, one O atom nearby moves 2.0 Å, into the empty site, and then has 2 O at 1.37 to 1.43 Å. At a charge of −3 the defect has the trapped hole. 58% of its orbital is on one O, with 13% on another O and 8% on one Lu nearby. The first O's 3 bonds to Lu, of 2.07 to 2.12 Å, lengthen by between 0.09 and 0.13 Å. Farther out, two O at 2.81 to 2.97 Å move most, by 0.18 Å.", "Formation energy, not settled: 2.17 eV with the Fermi level in mid-gap (3.53 eV at the valence-band top and −9.73 eV at the conduction-band bottom), under the conditions of growth that favour the defect most, with a chemical potential, counted from the element at 0 K, of −9.13 eV for Zr, in equilibrium with O₂ gas at 1000 K and 1 bar and solid Lu₂O₃ from the Materials Project. Under the conditions that favour it least, it costs 8.84 eV more. Where the energy is below zero, the defect would form until it had moved the Fermi level.", "At a charge of −1 the defect can capture an electron from the conduction-band bottom, which frees 3.96 eV. Its luminescence isn't settled, since with the atoms held the charge of −2 didn't stay on the defect, so these numbers are only for information. The atoms then rearrange, by 10.8 amu^½ Å in mass-weighted distance, and give 3.99 eV to phonons, which is more than that, so it gives off no light. Of that relaxation, 0.11 eV is the correction for the cell's size, mostly for the ions' polarisation beyond it. The motion and its forces are only those within the cell. An atom moves by 1.5 Å or more, so that distance is too long if a like site lies nearer. By the forces that set off that motion, the phonons' mean energy is 11 meV, and so the Huang–Rhys factor is 378. The two states' parabolas cross 0.00 eV up, which is the classical barrier to capture without light. Any error in HSE06's gap passes into these energies. This capture is at the level (−1/−2), 1.99 eV above the valence-band top and 3.96 eV below the conduction-band bottom. That isn't among the levels above, since the state at a charge of −2 misses being stable by 0.14 eV where it comes nearest. In that state, with two unpaired electrons and 62% of the atoms' spin on three O, its 6 nearest O (at first 2.08 to 2.21 Å away) move about 0.25 Å outwards.", "Another form of this crystal is 2 meV per atom lower, so this one may be unstable to a distortion that this supercell can't hold."], "on_the_method": {"known_error": "This sort of defect wasn't checked systematically, but donors' levels deeper than 0.1 eV were 0.4 eV from measured ones on average, and anion vacancies' 0.6 eV; formation energies were 0.5 eV off for Schottky and Frenkel pairs, nearly all in halides, and a like calculation of neutral oxygen vacancies was 0.8 eV off."}}, "run_times": {"this_property": ["Our DFT code, r²SCAN single point (19 atoms, 48 k-points): 23 s on 4 vCPUs (AMD EPYC).", "Our DFT code, HSE06 single point with band energies (19 atoms, 3×3×3 k-mesh, bands at 9 k-points): 3.9 min on 16 vCPUs (AMD EPYC).", "Our DFT code, r²SCAN single point with band energies (19 atoms, 100 k-points, bands at 4 k-points): 18 s on 16 vCPUs (AMD EPYC).", "Our DFT code, r²SCAN DFPT Γ-point phonons, permittivity and Born charges with their ground state (19 atoms, 48 k-points, further k-points of its own for the field's response): 88 s on 16 vCPUs (AMD EPYC).", "pydefect, finite-size charge corrections, 104 runs: 1 to 5 s each on 4 vCPUs, summing to 4.3 min.", "Its runs, timed or not, include those on the perfect crystal, and any on an element, but not those behind its hull of competing phases."]}}